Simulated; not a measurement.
{"formula": "Cs2LiNiF6", "space_group": "C2/m", "property": "relaxed structure and formation energy", "method": {"name": "r²SCAN+U (U = 2.4 eV on Ni)", "program": "dft", "known_error": "On oxides and halides with a U in our tests, it missed measured formation enthalpies by 0.03 eV per atom and volumes by 1% on average. Its competing phases and elements may have used any of our builds. Put on one zero, their energies agreed within 0.13 meV per atom in nine of ten, but about one magnetic run in fifty ended in another state."}, "notes": ["A learned potential took the relaxation's first steps, and DFT finished it. No distortion of lower symmetry was looked for, except any that an order of spins or orbitals brings, so the crystal may be unstable against one.", "The hull is built from a list of measured and predicted phases of these elements, in the same method. Most of those were relaxed by a learned potential and then loosely by DFT, which in a few left the potential's cell as it was.", "The energies of the metals with a U, and of O₂, F₂ and Cl₂, each have a shift that is fitted to measured formation enthalpies.", "In our tests on fluorides of Cr and Co, the method favoured the metal's higher valence by about 0.2 eV per metal atom, which bears on the energy above the hull.", "A label such as F1 counts that element's sites, in the structure's order.", "The formation energy is relative to bcc Cs, bcc Li, Ni's fitted energy and F₂'s fitted energy.", "Our list of phases has no other structure of this formula, so none was compared.", "In our tests on five chlorides and bromides, the gap in r²SCAN with a U was up to 1.5 eV too narrow. We have tested no fluoride, whose gap may be several eV too narrow.", "r²SCAN+U can choose the wrong magnetic order, or give one to a crystal that really has none.", "With a U, an order of the d orbitals can distort a crystal far more than it really does."], "caution": "Some of these results are doubtful; see the notes after them.", "structure": {"cell": {"a": 10.623, "b": 6.264, "c": 4.993, "beta": 90.73}, "sites": [["Cs", "4i", 0.3369, 0, 0.2357], ["Li", "2a", 0, 0, 0], ["Ni", "2c", 0, 0, 0.5], ["F", "4i", 0.1359, 0, 0.7155], ["F", "8j", 0.0711, 0.2081, 0.263]], "relaxed_in": "r²SCAN+U (U = 2.4 eV on Ni)", "before_relaxation": {"source": "a calculated one, made by putting other elements into a structure from the Materials Project or the Crystallography Open Database and relaxing it with the learned potential PET-OMat", "space_group": "P-3m1", "cell": {"a": 6.33, "c": 5.121}, "sites": [["Cs", "2d", "1/3", "2/3", 0.2339], ["Li", "1a", 0, 0, 0], ["Ni", "1b", 0, 0, 0.5], ["F", "6i", 0.138, 0.862, 0.7308]]}}, "values": {"formation_energy_eV_per_atom": -2.679, "energy_above_hull_meV_per_atom": 12, "band_gap_eV": 1.22, "gap_is_direct": false, "least_direct_gap_eV": 1.23, "density_g_per_cm3": 4.45, "volume_Å3_per_atom": 16.61, "magnetic_order": "ferromagnetic", "kind_of_order_is_decided_in_this_method": false, "net_moment_μB_per_formula_unit": 1.0, "dimensions_of_bonding": 3, "is_polar": false, "nearest_neighbours_Å": {"Ni–F": 1.79, "Li–F": 1.99, "Cs–F": 3.09}, "neighbours": {"Cs": "12 F at 3.09 to 3.34 Å [CsF₁₂ anticuboctahedron]", "Li": "6 F (4 at 1.99 and 2 at 2.04 Å) [LiF₆ octahedron, angles 79 to 101°]", "Ni": "6 F (2 at 1.79 and 4 at 1.92 Å) [NiF₆ octahedron, angles 85 to 95°]", "F1": "1 Ni at 1.79 Å, 1 Li at 2.04 Å and 4 Cs (2 at 3.15, 1 at 3.23 and 1 at 3.34 Å)", "F2": "1 Ni at 1.92 Å, 1 Li at 1.99 Å and 4 Cs at 3.09 to 3.25 Å"}, "shortest_distances_of_other_pairs_Å": {"Li–Ni": 2.5, "Cs–Li": 3.75, "Cs–Ni": 3.81}, "lowest_mixture_of_other_formulas": [{"formula": "Cs2NiF5", "space_group": "P4/mmm", "share_of_atoms": 0.8, "formation_energy_eV_per_atom": -2.568, "structure_is_by_analogy": true}, {"formula": "LiF", "space_group": "Fm-3m", "share_of_atoms": 0.2, "formation_energy_eV_per_atom": -3.182, "structure_is_from": "the Materials Project"}], "energy_above_that_mixture_meV_per_atom": 12}, "notes_on_the_results": {"notes": ["The lowest orders that were compared lie within 1 meV per magnetic atom of each other, so in this method the crystal would order only below about 10 K, if at all, unless other pairs of spins couple more strongly.", "The crystal's relaxation began in space group P-3m1 with 10 atoms in the primitive cell, and didn't keep that symmetry.", "Through its 6 F, Li shares faces with 2 Ni. Through its 6 F, Ni shares faces with 2 Li. That count leaves out Cs.", "The magnetic order is undecided, since the lowest states are too close to rank with confidence.", "Occupations of the d shells' natural orbitals, out of 1 for each spin, with U = 2.4 eV on Ni: Ni, majority 1.00 × 4, 0.46 and minority 1.00 × 3, 0.31, 0.22.", "The electrons with a U may settle in several states, and this is the lowest that a search found in this cell. The orbitals with a U have less symmetry than the starting structure, and the atoms were free to follow.", "The band gap is indirect, from Γ to the zone-boundary point k = (1, 0, 0). Both edges of the gap belong to the majority spin. The least direct gap within one spin lies at the zone-boundary point k = (1, 0, 0). Here k is in the reciprocal axes of the conventional cell."]}, "run_times": {"relaxation_and_ground_state": ["r²SCAN+U single point (10 atoms, 80 k-points, spin-polarised): 12 s on 4 vCPUs (AMD EPYC).", "r²SCAN+U search for the lowest filling of the orbitals, 4 runs (10 atoms, 18 k-points, spin-polarised, light settings): 25 s to 2.6 min each on 4 vCPUs (Intel Xeon), summing to 6.2 min.", "r²SCAN+U single point, 18 runs: from 8 s (10 atoms, 30 k-points, spin-polarised, light settings) to 40 s (10 atoms, 80 k-points, spin-polarised) on 4 vCPUs (Intel Xeon), summing to 6.3 min.", "r²SCAN+U single point, 2 runs (20 atoms, 24 k-points, spin-polarised, light settings): 5 s each on 16 vCPUs (AMD EPYC).", "r²SCAN+U relaxation, 5 runs (spin-polarised): from 11 s (10 atoms, 50 k-points, 9 steps) to 23 s (20 atoms, 120 k-points, 2 steps) on 16 vCPUs (AMD EPYC), summing to 90 s.", "r²SCAN+U single point with band energies, 2 runs (10 atoms, 240 k-points, spin-polarised): 10 s (bands at 106 k-points) and 20 s (bands at 10 k-points) on 16 vCPUs.", "Together these used 86 vCPU-minutes."]}}